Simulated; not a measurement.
{"formula": "AgBiOF2", "space_group": "Cmcm", "property": "lattice thermal conductivity", "of": {"temperature_K": 300}, "method": {"name": "the phonons' Boltzmann equation with three-phonon, four-phonon and isotope scattering, and wave-like tunnelling between branches, on forces from r²SCAN", "program": "The DFT code, phono3py 4.13 and FourPhonon 1.3, with our own scripts for the force constants", "known_error": "In our test of r²SCAN near 300 K on 7 crystals with such strongly damped phonons, it was typically a factor of 1.4 from the measured value, and mostly too low."}, "notes": ["The crystal is taken as perfectly ordered, and any mixing of its elements on one kind of site, as in a solid solution, would usually lower the conductivity, and greatly if their masses differ widely.", "The conductivity is a mean over directions, for the perfect lattice as it is at 0 K, whether or not that survives to this temperature.", "The force constants were fitted to the forces in 128 randomly displaced supercells, with Born charges found by perturbation theory with r²SCAN.", "The strongest bonds set the cubic forces' share, which says little of a loosely held atom.", "The carriers' medians are weighted by the heat that each mode carries, and that of the free path needn't be the product of the other two. These medians follow whichever modes still carry the heat, so more scattering can raise them.", "Branches are counted from the lowest at each wavevector.", "The phonons' mesh has 910 wavevectors, and a listed mode's share of the heat is that of all its equivalent wavevectors together. The modes nearest Γ also stand for the longer waves that the mesh misses, so their shares, and those of the lowest frequencies, depend on the mesh. The four-phonon rates are sampled at random, so the lifetime and share of a mode that is scattered mostly that way can be far off.", "Tunnelling between branches is in the conductivity, and is left out of the shares of the heat and of the medians.", "Wavevectors q are in the reciprocal axes of the conventional cell.", "The vibrations are calculated without spin–orbit coupling, which can shift them with such heavy atoms.", "The remaining notes are on the crystal's structure and ground state.", "r²SCAN puts Cu's and Ag's filled d levels too high, so such a compound's gap is typically 1 to 2 eV too narrow, and can close.", "With spin–orbit coupling a gap in r²SCAN is usually too narrow, so it needn't be nearer the real one than the gap without."], "caution": "Some of these results are doubtful; see the notes after them.", "structure": {"cell": {"a": 3.524, "b": 12.057, "c": 7.267}, "sites": [["Ag", "4a", 0, 0, 0], ["Bi", "4c", 0, 0.2792, 0.25], ["O", "4c", 0, 0.8924, 0.25], ["F", "8f", 0, 0.3336, 0.5532]], "relaxed_in": "r²SCAN", "starting_structure": "a calculated one from the Open Quantum Materials Database"}, "values": {"conductivity_W_per_m_K": 1.9, "conductivity_by_axis_W_per_m_K": {"a": 2.4, "b": 1.2, "c": 2.2}, "isotopically_pure_conductivity_W_per_m_K": 1.9, "conductivity_in_100_nm_grains_W_per_m_K": 1.7, "conductivity_by_axis_within_one_100_nm_grain_W_per_m_K": {"a": 2.1, "b": 0.96, "c": 1.9}, "frequency_below_which_heat_is_carried_in_100_nm_grains_cm-1": {"50%": 54, "90%": 242}, "percent_of_heat_by_the_lowest_three_branches_in_100_nm_grains": 47, "lattice_thermal_diffusivity_mm2_per_s": 0.8, "isochoric_heat_capacity_MJ_per_m3_K": 2.43, "heat_carriers": {"median_free_path_nm": 5.5, "median_speed_km_per_s": 1.7, "median_lifetime_ps": 4.1, "percent_of_heat_capacity_that_carries_half_the_heat": 3.0}, "frequency_below_which_heat_is_carried_cm-1": {"50%": 43, "90%": 203}, "percent_of_heat_by_frequency_cm-1": {"0 to 50": 55, "50 to 100": 23, "100 to 150": 7, "150 to 200": 4, "200 to 250": 2, "250 to 300": 2, "300 to 350": 1, "over 350": 5}, "percent_of_heat_by_branch": {"1": 18, "2": 22, "3": 15, "4": 3, "5": 4, "6": 3, "7 to 30": 35}, "modes_that_carry_the_most_heat": [{"branch": 3, "at": "q = (0, 0, 1/7)", "equivalent_wavevectors": 2, "frequency_cm-1": 27, "speed_km_per_s": 3.8, "lifetime_ps": 24, "percent_of_heat": 2.3}, {"branch": 2, "at": "q = (0, 0, 1/7)", "equivalent_wavevectors": 2, "frequency_cm-1": 13, "speed_km_per_s": 2.1, "lifetime_ps": 75, "percent_of_heat": 2.2}, {"branch": 3, "at": "q = (0, 1/5, 0)", "equivalent_wavevectors": 2, "frequency_cm-1": 17, "speed_km_per_s": 3.1, "lifetime_ps": 42, "percent_of_heat": 2.1}, {"branch": 2, "at": "q = (1/13, 1/5, 1/7)", "equivalent_wavevectors": 8, "frequency_cm-1": 23, "speed_km_per_s": 1.9, "lifetime_ps": 26, "percent_of_heat": 2.0}, {"branch": 3, "at": "q = (0, 1/5, 1/7)", "equivalent_wavevectors": 4, "frequency_cm-1": 33, "speed_km_per_s": 3.6, "lifetime_ps": 12, "percent_of_heat": 1.8}, {"branch": 2, "at": "q = (1/13, 0, 1/7)", "equivalent_wavevectors": 4, "frequency_cm-1": 21, "speed_km_per_s": 1.9, "lifetime_ps": 39, "percent_of_heat": 1.8}, {"branch": 2, "at": "q = (0, 1/5, 0)", "equivalent_wavevectors": 2, "frequency_cm-1": 11, "speed_km_per_s": 1.9, "lifetime_ps": 88, "percent_of_heat": 1.8}, {"branch": 3, "at": "q = (1/13, 0, 0)", "equivalent_wavevectors": 2, "frequency_cm-1": 28, "speed_km_per_s": 3.6, "lifetime_ps": 16, "percent_of_heat": 1.6}], "heat_capacity_weighted_anharmonic_linewidth_percent_of_frequency": 6.2, "cubic_forces_at_classical_thermal_displacements_percent_of_harmonic": 21, "four_phonon_percent_of_heat_carrying_phonons_scattering": 17, "tunnelling_percent_of_conductivity": 16}, "ground_state": {"method": "r²SCAN", "program": "dft", "energy_above_hull_meV_per_atom": 28, "magnetic_order": "none"}, "notes_on_the_results": {"notes": ["The conductivity would be 18% higher without four-phonon scattering, and unchanged in the relaxation-time approximation.", "Our own correction for the longest sound waves, which phono3py's mesh samples poorly, gives 8% of the conductivity.", "The grains' walls are taken to scatter every phonon. The conductivity in grains includes 0.31 W/(m K) of tunnelling, which was calculated again with the walls' scattering added to the modes' widths. The values by axis within one grain include tunnelling.", "Tunnelling isn't calculated again for the mean values without four-phonon scattering and with one isotope of each element, but is held at 0.31 W/(m K).", "By the fitted force constants, the lowest optical mode at Γ is 47 cm⁻¹, moving the atoms mostly along a, with 98% of its kinetic energy on Bi; and the lowest mode of the waves that double the cell, at q = (1/2, 1/2, 0), is 29 cm⁻¹, with 62% of its kinetic energy on Ag and 27% on Bi. Under 40 cm⁻¹ the fit can be off by tens of cm⁻¹, and can hide a weak instability. A mode can be low because its atoms are heavy, so these shares needn't show which atom is held most loosely.", "At 300 K its phonons are strongly damped. Heat then also shifts their frequencies, which is left out, and can change the value by a third or more.", "A separate calculation of its harmonic spectrum, by frozen waves, found no imaginary mode at its own wavevectors."]}, "run_times": {"this_property": ["Drawing of randomly displaced supercells: 2 s on 4 vCPUs (AMD EPYC).", "r²SCAN single point, 90 runs: from 8 s (50 atoms, 2×2×2 k-mesh) to 29 s (50 atoms, 32 k-points) on 16 vCPUs (AMD EPYC), summing to 18 min.", "r²SCAN single point, 42 runs: from 15 s (30 atoms, 2×2×2 k-mesh) to 31 s (30 atoms, 20 k-points) on 4 vCPUs (AMD EPYC), summing to 16 min.", "r²SCAN DFPT permittivity and Born charges with their ground state (10 atoms, 120 k-points, further k-points of its own for the field's response): 24 s on 16 vCPUs (AMD EPYC).", "phono3py and FourPhonon, phonon Boltzmann transport with three-phonon scattering and randomly sampled four-phonon processes, after a fit of force constants to given forces (10 atoms, 910 three-phonon q-points): 3.1 min on 16 vCPUs (AMD EPYC).", "Together these used 6.8 vCPU-hours."]}}